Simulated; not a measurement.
{"step": "CH3CH2C* → CH3CHC* + H*", "face": "PtSi(011)", "about": "Part of a network of reactions for the thermal atomic layer deposition of PtSi on itself. The slab was cut from the crystal at rev-vdW-DF2's lattice (a = 5.657, b = 3.626, c = 5.967 Å), and is 8.2 Å thick, with its lowest 50% of atoms held and Si outermost. In rev-vdW-DF2 it had the lowest surface energy of 37 endings of 9 low-index faces that aren't polar, each in its smallest cell, at chemical potentials midway between those of the film's equilibria with its two neighbouring solids. In rev-vdW-DF2's tests of this slab with Cl, CO and an adatom, a finer k-mesh than the energies' moved an energy of adsorption by up to 0.02 eV (1.4%), and more held layers by 0.11 eV (9.7%), where the percentages are of those energies' mean size.", "method": "Plane-wave PAW DFT in our DFT code. rev-vdW-DF2 made the structures and vibrations, from starts that learned potentials proposed, and r²SCAN+rVV10, optB88-vdW and RPBE are single points on those structures. optB88-vdW is close kin to rev-vdW-DF2, so their agreement shows little, and RPBE has no dispersion, so it binds large fragments too weakly. A star marks what is adsorbed. Each fragment is alone in its cell on a clean face, where a film that grows is crowded and rough. Energies are electronic, with no zero-point energy unless they say so. The slab is Pt48Si48, with its lowest 48 atoms held, in a cell of 1.58 nm² by 25 Å, with a dipole correction. Its k-mesh is 2×2 shifted for structures and 2×2 shifted for energies, which are extrapolated from a Gaussian smearing of 0.2 eV. Each energy had a search for lower electronic states. rev-vdW-DF2's also tested for a magnet, and the other methods have spin only where it found one. Wavenumbers are with the slab held still, so by the reduced mass the stretch of a bond to one of its atoms is too low, by up to about half where that atom is much the lighter. Reactants and products are each at their lowest found, and apart, from runs that aren't among those timed here. Atoms count as bonded within 1.22 times the sum of their covalent radii plus 0.1 Å, and hollows of different stacking aren't told apart.", "search": "The learned potential PET-MAD began 18 scans and 40 guesses with the bonds half made, and refined the lowest, which it also tried at 24 other places. Another learned potential climbed from 32 copies of the lowest tops. DFT tried 4 of the lowest paths, and a lower one may exist. Moves between sites and conformers are taken to be faster than the step. One calculator jumped between all these structures, which is the likely cause of any warning on its trajectory's energy.", "known_errors": ["Against 15 barriers of small molecules on Ru, Rh, Ir and NiAl, derived from measurements (three are those of functionals that match molecular beams, one of them RPBE), the mean absolute error was 0.41 eV (46% of the mean size) in rev-vdW-DF2, 0.50 (55%) in r²SCAN+rVV10, 0.35 (39%) in optB88-vdW and 0.16 (18%) in RPBE. On average rev-vdW-DF2 put the 7 from the gas 0.56 eV (77%) too low, the 5 splittings on the surface 0.29 eV (31%) too low and the 3 recombinations 0.28 eV (22%) too high. In rev-vdW-DF2, 29 differences between them of over 0.2 eV (0.87 on average) were 58% off, and 86% had the right sign. So rev-vdW-DF2 missed our pass mark (0.2 eV and 25%, with differences under 50% off and 85% right in sign). RPBE met it. Trends between faces are barely tested. No measured case had a halogen, a precursor or a large ligand, or was on Mo or a silicide.", "A random 162 steps were searched again on PET-MAD alone, about three times as hard and from another seed. In rev-vdW-DF2 its top was over 0.1 eV lower (about 14% of a typical barrier) in 24, and that much higher in 11. Only 10 of the lower ones were converged saddles that lead to the products, and those were at most 0.5 eV lower.", "As a test of the program alone, VASP made r²SCAN+rVV10 single points on the same structures for 1099 steps of smaller fragments without spin. Its barriers differed from our DFT code's by a mean 0.004 eV (0.6% of their mean size), and by at most 0.03."], "outcome": "The top is a saddle that was converged on DFT's forces, with a negative curvature along its mode. DFT relaxations from its two sides gave the structures before and after it. Those could stop at 0.05 eV/Å, so either may be a shelf and no true minimum.", "top_above_the_reactants_eV": {"rev-vdW-DF2": 0.78, "r²SCAN+rVV10": 0.84, "optB88-vdW": 0.8, "RPBE": 0.86, "range": "0.08 eV, 10% of their mean size (0.06 eV without RPBE)"}, "reaction_energy_eV": {"rev-vdW-DF2": -0.2, "r²SCAN+rVV10": -0.31, "optB88-vdW": -0.24, "RPBE": -0.49, "range": "0.29 eV, 94% of their mean size (0.11 eV without RPBE)", "signs": "agree"}, "rates": {"about": "By transition-state theory, at kT/h over the highest in free energy of the top and the two sides, with no tunnelling, diffusion or count of equivalent paths. Where two fragments meet, a constant is per site, and is to be multiplied by both coverages. The adsorbate's atoms vibrate harmonically on a rigid slab, with imaginary modes and those under 50 cm⁻¹ raised to that, which understates the entropy of what is loosely bound.", "°C": [200, 300, 400], "forward": {"rev-vdW-DF2_zero_point_change_to_the_top_eV": -0.17, "rev-vdW-DF2_prefactor_over_the_top_at_300_°C_per_s": "3.0e+12", "log10_rate_constant_per_s": {"rev-vdW-DF2": [5.9, 7.1, 7.9], "r²SCAN+rVV10": [5.2, 6.5, 7.5], "optB88-vdW": [5.7, 7.0, 7.8], "RPBE": [5.1, 6.4, 7.4], "range": [0.8, 0.7, 0.5], "range_without_RPBE": [0.7, 0.6, 0.4]}}, "backward": {"rev-vdW-DF2_zero_point_change_to_the_top_eV": -0.06, "rev-vdW-DF2_prefactor_over_the_top_at_300_°C_per_s": "1.1e+12", "log10_rate_constant_per_s": {"rev-vdW-DF2": [2.1, 3.9, 5.1], "r²SCAN+rVV10": [0.4, 2.4, 3.9], "optB88-vdW": [1.7, 3.5, 4.8], "RPBE": [-1.8, 0.7, 2.4], "range": [3.9, 3.2, 2.7], "range_without_RPBE": [1.7, 1.5, 1.2]}}}, "in_rev-vdW-DF2": {"apart": {"CH3CH2C*": "C to 1 Pt and 2 Si", "CH3CHC*": "C to 2 Si", "H*": "H to 1 Si"}, "along_the_path": {"before": {"eV_against_the_top_on_the_structures_mesh": -0.78, "parting_C2–H3_Å": 1.11, "bonded": "C to 1 Pt and 2 Si"}, "top": {"eV_against_the_top_on_the_structures_mesh": 0.0, "parting_C2–H3_Å": 1.7, "bonded": "C to 2 Si; H to 1 Pt"}, "after": {"eV_against_the_top_on_the_structures_mesh": -0.2, "parting_C2–H3_Å": 2.98, "bonded": "C to 2 Si; H to 1 Pt"}}, "at_the_top": {"bonds_to_the_slab_Å": {"C1–Si(s)": [1.88, 1.91], "H3–Pt(s)": [1.73]}, "own_bonds_Å": {"C1–C2": 1.38, "C2–H4": 1.1, "C2–C5": 1.5, "C5–H6": 1.1, "C5–H7": 1.1, "C5–H8": 1.1}, "bader_charge_e": -1.26, "bader_charges_e": {"C1": -1.33, "C2": -0.03, "H3": -0.0, "H4": 0.03, "C5": 0.03, "H6": 0.02, "H7": 0.01, "H8": 0.01}, "work_function_eV": {"clean": 5.07, "with_it": 4.79}, "d_band_centre_of_the_bonded_atoms_when_clean_eV": -3.52, "largest_move_of_a_slab_atom_Å": 1.12, "wavenumbers_cm-1": "384i 103 148 170 264 367 469 573 642 743 796 892 974 1071 1139 1266 1351 1412 1420 1478 2919 2975 2987 3000", "structure_Å": "C1 0.00 0.00 1.23; C2 0.90 -0.73 1.99; H3 1.90 -1.17 0.68; H4 1.70 -0.17 2.50; C5 0.63 -2.10 2.53; H6 0.14 -2.03 3.51; H7 1.56 -2.67 2.66; H8 -0.03 -2.67 1.86; Si(s) 0.11 1.70 0.37; Si(s) -1.21 -0.62 -0.07; Pt(s) 2.78 -1.55 -0.76"}}, "doubts": ["Some of these results are doubtful; see the notes after them."], "notes_on_the_results": {"doubts": ["CH3CH2C* moves an atom of the slab by 0.77 Å, so it doesn't simply lie on the face as that was cut.", "CH3CHC* moves an atom of the slab by 1.05 Å, so it doesn't simply lie on the face as that was cut.", "The top moves an atom of the slab by 1.12 Å, so it doesn't simply lie on the face as that was cut."]}, "run_times": ["a search for a fragment's poses with the learned potential PET-MAD (104 atoms): 1,123 s on 16 vCPUs (Intel Xeon).", "a search for a step's saddles with the learned potential PET-MAD (104 atoms): 855 s on 16 vCPUs (AMD EPYC).", "rev-vdW-DF2 search for a saddle and its ends in our DFT code, with the learned potential PET-MAD choosing the steps, 2 runs (104 atoms): 481 to 886 s each on 16 vCPUs (AMD EPYC).", "rev-vdW-DF2 relaxation of a slab in our DFT code (96 atoms): 43 s on 16 vCPUs (AMD EPYC).", "rev-vdW-DF2 single point on a slab in our DFT code, with a search for lower electronic states, 3 runs (96 to 104 atoms): 25 to 712 s each on 16 vCPUs (AMD EPYC, Intel Xeon).", "r²SCAN+rVV10 single point on a slab in our DFT code, with a search for lower electronic states, 2 runs (96 to 104 atoms): 137 to 165 s each on 16 vCPUs (AMD EPYC).", "optB88-vdW single point on a slab in our DFT code, with a search for lower electronic states, 2 runs (96 to 104 atoms): 42 to 43 s each on 16 vCPUs (AMD EPYC).", "RPBE single point on a slab in our DFT code, with a search for lower electronic states, 2 runs (96 to 104 atoms): 25 to 43 s each on 16 vCPUs (AMD EPYC, Intel Xeon).", "searches for saddles and their ends with a learned potential, and not DFT (104 atoms): 12 s on one shared H100.", "rev-vdW-DF2 force constants of an adsorbate by finite differences in our DFT code, 2 runs (104 atoms): 457 to 582 s each on 16 vCPUs (AMD EPYC, Intel Xeon)."]}